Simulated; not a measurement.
{"formula": "LaYMgAg", "space_group": "F-43m", "property": "plasma frequency and Fermi velocity", "method": {"name": "r²SCAN", "program": "The DFT code and BoltzTraP2 26.3.1", "known_error": "In our tests on 28 metals, its plasma frequencies missed the measured ones by 13% in the median and were mostly too high, most of all in the magnets Fe and FeSn, at 1.7 and 2.6 times the measured."}, "notes": ["BoltzTraP2 interpolated the bands from 413 irreducible k-points. The sums over the Fermi surface are at 300 K, without spin–orbit coupling. The plasma frequency is Drude's, unscreened. All electrons are taken to have one mean free path λ, which isn't calculated. Correlations that make electrons heavier are left out."], "values": {"plasma_frequency_eV": 3.52, "rms_fermi_velocity_1e5_m_per_s": 3.62, "resistivity_times_mean_free_path_1e-16_ohm_m2": 16.3}, "structure": {"cell": {"a": 7.628}, "sites": [["La", "4a", 0, 0, 0], ["Y", "4b", 0.5, 0.5, 0.5], ["Mg", "4c", 0.25, 0.25, 0.25], ["Ag", "4d", 0.75, 0.75, 0.75]], "relaxed_in": "r²SCAN", "starting_structure": "a calculated one from the Alexandria database"}, "ground_state": {"method": "r²SCAN", "program": "dft", "energy_above_hull_meV_per_atom": 94, "magnetic_order": "none"}, "notes_on_the_results": {"notes": ["On their own k-mesh, these sums have 1.00 states per eV and atom at the Fermi level."]}, "run_times": {"this_property": ["r²SCAN single point with band energies, 7 runs (4 atoms, 432 k-points): from 8 s (bands at 35 k-points) to 34 s (bands at 320 k-points) on 4 vCPUs (Intel Xeon), summing to 2.5 min.", "BoltzTraP2, band interpolation and Boltzmann transport, 4 runs (4 atoms, 5 bands): from 3 s (35 irreducible k-points) to 5 s (413 irreducible k-points) on 4 vCPUs (AMD EPYC), summing to 14 s.", "Together these used 11 vCPU-minutes."]}}